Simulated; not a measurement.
{"formula": "CdP4", "space_group": "P2_1/c", "property": "relaxed structure and ground state", "method": {"name": "MS2", "program": "VASP 6.6.1", "in_general": "The crystal is relaxed with density functional theory in VASP, a plane-wave PAW code, using MS2, a meta-GGA functional, with spin. DFT starts from a learned potential's guess (PET-MAD or PET-OMat) where that lies near the starting structure, and from the starting structure too where the guess goes far. A few collinear magnetic orders are tried wherever a moment survives, and the relaxation keeps the starting symmetry unless such an order lowers it. All this is at 0 K, for perfectly ordered crystals, without zero-point energy, spin–orbit coupling, a Hubbard U or long-range dispersion forces. VASP gives the energies, forces and stresses, and our own optimiser moves the atoms and the cell, with the stress corrected for the finite cutoff. In our tests, runs on one structure settled in states up to 0.17 eV per atom apart, and volumes were up to 8% too small."}, "structure": {"cell": {"a": 5.274, "b": 5.148, "c": 7.612, "beta": 98.98}, "sites": [["Cd", "2a", 0, 0, 0], ["P", "4e", 0.2638, 0.2117, 0.7529], ["P", "4e", 0.3983, 0.6021, 0.0993]], "relaxed_in": "MS2", "starting_structure": "a measured one from the Crystallography Open Database", "before_relaxation": {"space_group": "P2_1/c", "cell": {"a": 5.27, "b": 5.19, "c": 7.66, "beta": 99.47}, "sites": [["Cd", "2a", 0, 0, 0], ["P", "4e", 0.259, 0.205, 0.75], ["P", "4e", 0.398, 0.603, 0.097]]}}, "values": {"volume_Å3_per_atom": 20.41, "density_g_per_cm3": 3.84, "formation_energy_eV_per_atom": -0.077, "band_gap_eV": 0.63, "least_direct_gap_eV": 0.8, "magnetic_order": "none"}, "measured": ["Measured at an unlisted temperature: a = 5.270 Å, b = 5.190 Å, c = 7.660 Å and β = 99.47° (Krebs et al., Zeitschrift für anorganische und allgemeine Chemie 285, 15, 1956; COD 1537549). The relaxed volume is 1.2% smaller. In the measured cell, the relaxed fractional coordinates put every atom within 0.05 Å of its measured place."], "notes_on_the_results": {"notes": ["Relaxed CdP₄: space group P2_1/c, 10 atoms in the primitive cell, 20.41 Å³ per atom, 3.84 g/cm³", "Neighbours: Cd has 6 P (2 at 2.65, 2 at 2.73 and 2 at 2.95 Å) [CdP₆ octahedron, uneven bonds, angles 86 to 94°]. P1 has 2 P at 2.18 Å (107° apart) and 2 Cd at 2.65 and 2.73 Å. P2 has 3 P (2 at 2.18 and 1 at 2.25 Å) and 1 Cd at 2.95 Å.", "Formation energy: −0.077 eV per atom, from hcp Cd (space group P6_3/mmc) and black P (space group Cmce; measured enthalpies usually start from red P or else from white P, which lies higher).", "Magnetism: no moments survive from a start with parallel spins.", "Band gap (MS2): 0.63 eV, indirect, from Γ to a point near k = (0.11, 0, −0.19). At their nearest, the two edges' k-points lie 0.19 Å⁻¹ apart. The least direct gap is 0.80 eV, at a point near k = (0.04, 0, −0.01). Here k is in the reciprocal axes of the conventional cell."]}, "run_times": {"this_calculation": ["VASP, MS2 single point, 3 runs (10 atoms): from 2.1 min (24 k-points, spin-polarised, light settings) to 3.6 min (128 k-points) on 4 vCPUs (AMD EPYC), summing to 8.4 min.", "The learned potential PET-OMat, finite-difference Hessian to precondition DFT's relaxation (10 atoms): 12 s on 4 vCPUs (AMD EPYC).", "VASP, MS2 relaxation (10 atoms, 48 k-points, 5 steps): 3.0 min on 16 vCPUs (AMD EPYC).", "VASP, MS2 single point with band energies (10 atoms, 96 k-points, bands at 247 k-points): 6.4 min on 16 vCPUs (AMD EPYC).", "Together these used 3.1 vCPU-hours."]}}